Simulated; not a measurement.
{"formula": "Cs2K2OsO4", "space_group": "C2/m", "property": "magnetic ground state among collinear orders", "method": {"name": "r²SCAN", "program": "dft", "known_error": "On insulators without a U in our tests, it told rightly whether a magnet has a net moment or is an antiferromagnet in 124 of 135, missed measured ordered moments by 0.4 μB on average, and gave an order to 9 of 22 that really have none. Its competing phases and elements may have used any of our builds. Put on one zero, their energies agreed within 0.13 meV per atom in nine of ten, but about one magnetic run in fifty ended in another state."}, "notes": ["The moments are spins alone, and a site's is that within a sphere whose radius is about 0.4 of its atom's shortest bond. That holds only a third to three quarters of a 4d or 5d ion's spin.", "The values with spin–orbit coupling rest on a further run, with no atom moved and the spins started along c. All the others leave it out.", "The magnetic orders were compared without spin–orbit coupling, which is strong on Os, and can change which is lowest."], "caution": "Some of these results are doubtful; see the notes after them.", "structure": {"cell": {"a": 9.341, "b": 6.444, "c": 6.76, "beta": 102.6}, "sites": [["Cs", "4i", 0.195, 0, 0.587], ["K", "4i", 0.3689, 0, 0.1086], ["Os", "2a", 0, 0, 0], ["O", "8j", 0.0909, 0.208, 0.1833]], "relaxed_in": "r²SCAN", "starting_structure": "a calculated one, made by putting other elements into a structure from the Materials Project or the Crystallography Open Database and relaxing it with the learned potential PET-OMat"}, "values": {"magnetic_order": "antiferromagnetic", "kind_of_order_is_decided_in_this_method": true, "net_moment_μB_per_formula_unit": 0.0, "site_moments_μB": {"Os": [0.81, -0.81], "O": [0.13, -0.13]}, "with_spin_orbit": {"sizes_of_spin_moments_μB": {"Os": 0.78}}, "without_it_on_the_same_k_points": {"sizes_of_spin_moments_μB": {"Os": 0.81}}, "list_of_orders": [{"order": "the ground state's order (spins opposed in all of the Os–Os pairs at 5.67 Å and all at 6.76 Å)", "energy_meV_per_magnetic_atom": -2.0}, {"order": "spins opposed in half of the Os–Os pairs at 5.67 Å and all at 6.76 Å", "energy_meV_per_magnetic_atom": -1.9}, {"order": "spins opposed in none of the Os–Os pairs at 5.67 Å and all at 6.76 Å", "energy_meV_per_magnetic_atom": -0.9}, {"order": "spins opposed in half of the Os–Os pairs at 5.67 Å and none at 6.76 Å", "energy_meV_per_magnetic_atom": -0.6}, {"order": "parallel spins", "energy_meV_per_magnetic_atom": 0}]}, "ground_state": {"method": "r²SCAN", "program": "dft", "energy_above_hull_meV_per_atom": 26}, "notes_on_the_results": {"notes": ["By their coarse meshes of k-points, the list's energies can be several meV off.", "Spins are opposed in all of the Os–Os pairs at 5.67 Å and in none at 6.44 Å.", "This is the lowest state found from seven collinear starts. The list's distances and energies, per Os, are from rougher runs with fewer k-points, on the structure relaxed from parallel spins. With the full k-points, and relaxed only where that promised a gain, this state lies 2.0 meV per Os below parallel spins. Relaxing this order promised next to no gain, so its structure is the one to which the parallel start relaxed. The list leaves out further states, from +0.3 up.", "Without a U, the gap in r²SCAN of a compound with moments on an open d shell can be several times too narrow."]}}